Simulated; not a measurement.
{"formula": "Zr4Ru2Rh", "space_group": "R-3m", "property": "electric field gradients and quadrupole couplings", "method": {"name": "r²SCAN", "program": "dft", "known_error": "In our tests on 74 crystals, 83 quadrupole couplings of various elements lay typically 10% from the measured ones, and within 25% four times in five, though small ones can be far off."}, "notes": ["The gradients are for atoms at rest. Vzz is the tensor's principal value of largest size. A coupling is the size of eQVzz/h, for the isotope's tabulated quadrupole moment Q (Stone, IAEA, INDC(NDS)-0833, 2021). A site's number counts its element's sites in the structure's order."], "caution": "Some of these results are doubtful; see the notes after them.", "values": {"sites": {"Zr1": {"Vzz_1e21_V_per_m2": -6.4, "asymmetry": 0.0, "isotope": "91Zr", "quadrupole_coupling_size_MHz": 27.2, "highest_NQR_line_MHz": 8.17}, "Zr2": {"Vzz_1e21_V_per_m2": 4.99, "asymmetry": 0.0, "isotope": "91Zr", "quadrupole_coupling_size_MHz": 21.2, "highest_NQR_line_MHz": 6.37}, "Ru": {"Vzz_1e21_V_per_m2": -0.58, "asymmetry": 0.0, "Vzz_axis": "along c (towards a neighbouring Zr)", "isotope": "101Ru", "quadrupole_coupling_size_MHz": 6.45, "highest_NQR_line_MHz": 1.93}, "Rh": {"Vzz_1e21_V_per_m2": -1.93, "asymmetry": 0.0}}}, "structure": {"cell": {"a": 4.57, "c": 22.389}, "sites": [["Zr", "6c", 0, 0, 0.1284], ["Zr", "6c", 0, 0, 0.3787], ["Ru", "6c", 0, 0, 0.2517], ["Rh", "3a", 0, 0, 0]], "relaxed_in": "r²SCAN", "starting_structure": "a calculated one from the Alexandria database"}, "ground_state": {"method": "r²SCAN", "program": "dft", "energy_above_hull_meV_per_atom": 79, "magnetic_order": "none"}, "notes_on_the_results": {"notes": ["By Löwdin's projections, Ru's d orbitals hold 7.46 electrons, and dxy + dx²−y² − (dxz + dyz)/2 − dz² is +0.01, with z along the axis of Vzz. These counts move charge from anions to cations, so they compare only between sites with like neighbours, and to about 0.03 electron. A positive imbalance makes Vzz more positive, but uneven p orbitals, which aren't counted, often outweigh it.", "At Zr1, Zr2 and Rh, a coarser mesh of k-points may change the gradient by up to a quarter, or by 0.04 × 10²¹ V/m² where it is small."]}, "run_times": {"this_property": ["r²SCAN single point with electric field gradients (7 atoms, 2,916 k-points): 19 s on 16 vCPUs (Intel Xeon).", "r²SCAN single point with electric field gradients (7 atoms, 1,372 k-points): 45 s on 4 vCPUs (Intel Xeon).", "r²SCAN single point (7 atoms, 864 k-points): 41 s on 4 vCPUs (Intel Xeon).", "Together these used 11 vCPU-minutes."]}}